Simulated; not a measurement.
{"series": "Al in place of Rh at the asymmetric 52.2° boundary (3 -4 0)/(2 -11 10) (Σ75) of RhAl (CsCl type)", "what_changes": "the coverage", "about": "These values are gathered from the members' own records, and the series may have further members that aren't given here. A pair of members is compared in the methods that have both. The methods disagree on it if two put it in opposite orders, each by more than any stated margin, and it's otherwise too close to tell if one is within that margin. Signs are counted likewise. A percentage is null where the mean size is within the margin. Agreement between methods doesn't show that they're right.", "quantities": [{"quantity": "the added specific resistance at 300 K, in fΩ m²", "methods_and_checks": ["Plane-wave DFT, of one flat boundary in a small repeat, which r²SCAN relaxed from learned potentials' proposals. Clean, it has about 5.5 fΩ m² in r²SCAN. A resistance is from the Landauer transmission, and leaves out the perfect crystals' ballistic one. We found no usable measurement of what a known amount of an impurity adds to a boundary's resistance. On elemental metals' clean boundaries this method missed its lab check, as in earlier studies, since real polycrystals resisted up to several times as much. These energies haven't been compared with measurements."], "members": [{"member": "1.5 per nm²", "note": "The added resistance includes any change of the host's own form, which wasn't told apart from the guests' effect. Fewer than two of the independent searches ended on a form that r²SCAN puts within 0.03 J/m² of this one, so a lower one may well exist. In r²SCAN: a crystal's potential in the slab strays from its bulk's by over 0.15 eV somewhere, so the slab may be too short.", "r²SCAN": -1.36, "PBEsol": -1.25, "LAK": -1.57}, {"member": "3.01 per nm²", "note": "The added resistance includes any change of the host's own form, which wasn't told apart from the guests' effect. In PBEsol: a crystal's potential in the slab strays from its bulk's by over 0.15 eV somewhere, so the slab may be too short.", "r²SCAN": -0.61, "PBEsol": -0.61, "LAK": -0.66}, {"member": "6.01 per nm²", "note": "The added resistance includes any change of the host's own form, which wasn't told apart from the guests' effect.", "r²SCAN": -0.62, "PBEsol": -0.66, "LAK": -0.63}], "agreement": {"margin": 0.09, "all methods": {"on_each_member's_sign": {"agree": 3, "disagree": 0}, "on_each_pair's_order": {"agree": 2, "disagree": 0, "too_close_to_tell": 1}}, "PBEsol against r²SCAN": {"on_each_member's_sign": {"agree": 3, "disagree": 0}, "on_each_pair's_order": {"agree": 2, "disagree": 0, "too_close_to_tell": 1}, "mean_difference": 0.0233, "mean_absolute_difference_as_percent_of_the_mean_size": 5.8, "mean_absolute_difference_in_changes_between_members_as_percent_of_their_mean_size": 20.0}, "LAK against r²SCAN": {"on_each_member's_sign": {"agree": 3, "disagree": 0}, "on_each_pair's_order": {"agree": 2, "disagree": 0, "too_close_to_tell": 1}, "mean_difference": -0.09, "mean_absolute_difference_as_percent_of_the_mean_size": 10.4, "mean_absolute_difference_in_changes_between_members_as_percent_of_their_mean_size": 26.7}}}, {"quantity": "the segregation energy from the bulk, in eV for each guest, which favours the boundary if negative", "methods_and_checks": ["Plane-wave DFT, of one flat boundary in a small repeat, which r²SCAN relaxed from learned potentials' proposals. Clean, it has about 5.5 fΩ m² in r²SCAN. A resistance is from the Landauer transmission, and leaves out the perfect crystals' ballistic one. We found no usable measurement of what a known amount of an impurity adds to a boundary's resistance. On elemental metals' clean boundaries this method missed its lab check, as in earlier studies, since real polycrystals resisted up to several times as much. These energies haven't been compared with measurements."], "members": [{"member": "1.5 per nm²", "note": "The added resistance includes any change of the host's own form, which wasn't told apart from the guests' effect. Fewer than two of the independent searches ended on a form that r²SCAN puts within 0.03 J/m² of this one, so a lower one may well exist. In r²SCAN: a crystal's potential in the slab strays from its bulk's by over 0.15 eV somewhere, so the slab may be too short.", "r²SCAN": -2.7, "PBEsol": -2.62, "RPBE": -2.46}, {"member": "3.01 per nm²", "note": "The added resistance includes any change of the host's own form, which wasn't told apart from the guests' effect. In PBEsol: a crystal's potential in the slab strays from its bulk's by over 0.15 eV somewhere, so the slab may be too short.", "r²SCAN": -2.34, "PBEsol": -2.29, "RPBE": -2.13}, {"member": "6.01 per nm²", "note": "The added resistance includes any change of the host's own form, which wasn't told apart from the guests' effect.", "r²SCAN": -1.86, "PBEsol": -1.85, "RPBE": -1.74}], "agreement": {"margin": 0.1, "all methods": {"on_each_member's_sign": {"agree": 3, "disagree": 0}, "on_each_pair's_order": {"agree": 3, "disagree": 0}}, "PBEsol against r²SCAN": {"on_each_member's_sign": {"agree": 3, "disagree": 0}, "on_each_pair's_order": {"agree": 3, "disagree": 0}, "mean_difference": 0.0467, "mean_absolute_difference_as_percent_of_the_mean_size": 2.0, "mean_absolute_difference_in_changes_between_members_as_percent_of_their_mean_size": 8.3}, "RPBE against r²SCAN": {"on_each_member's_sign": {"agree": 3, "disagree": 0}, "on_each_pair's_order": {"agree": 3, "disagree": 0}, "mean_difference": 0.19, "mean_absolute_difference_as_percent_of_the_mean_size": 8.3, "mean_absolute_difference_in_changes_between_members_as_percent_of_their_mean_size": 14.3}}}]}